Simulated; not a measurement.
{"formula": "Mg2Rh2As", "space_group": "P4/mbm", "property": "Bader charges", "method": {"name": "r²SCAN, with Bader's analysis of the density", "program": "our DFT code", "known_error": "In our tests on over 100 crystals, our DFT code's and VASP's mean charges of an element differed by 0.01 e in the median, and by about 0.3 e at most, in perchlorates, where our DFT code's match a calculation with all the electrons."}, "notes": ["A Bader charge is not an oxidation state: in a salt it's usually smaller, and in an alloy it also counts how the atoms share the space.", "Our own script averages the atoms' charges, and gives any maximum of the density on a bond between two like atoms of a non-metal or metalloid to those atoms.", "Electrons between the atoms, as in an electride, count as an atom's unless the density has a maximum there."], "values": {"mean_charges_e": {"Mg": 1.58, "Rh": -1.36, "As": -0.45}, "mean_basin_volumes_Å3": {"Mg": 6.1, "Rh": 24.8, "As": 21.0}}, "structure": {"cell": {"a": 6.269, "c": 4.219}, "sites": [["Mg", "4g", 0.1606, 0.6606, 0], ["Rh", "4h", 0.3467, 0.8467, 0.5], ["As", "2b", 0, 0, 0.5]], "relaxed_in": "r²SCAN", "starting_structure": "a calculated one from the Alexandria database"}, "ground_state": {"method": "r²SCAN", "program": "our DFT code", "energy_above_hull_meV_per_atom": 109, "magnetic_order": "none"}, "run_times": {"this_property": ["Our DFT code, r²SCAN single point with Bader charges (10 atoms, 512 k-points): 31 s on 4 vCPUs (AMD EPYC)."]}}